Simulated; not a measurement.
{"formula": "Sc2CuZn", "space_group": "P4/mmm", "property": "orbital make-up of the electronic states", "method": {"name": "r²SCAN, with Löwdin's projections of the states", "program": "our DFT code", "known_error": "In our tests on 61 crystals, our DFT code and VASP agreed within 0.05 eV on a centre and 1 point on a share nine times in ten, but another choice of orbitals often changes a share by 10 to 60% of itself, and typically moves a centre by 0.1 eV, or by 0.3 for an early metal's d and 0.7 for a metal's p."}, "notes": ["Our DFT code projects the states on free atoms' orbitals, made orthogonal by Löwdin's method, and our own script averages over energy, so counts and shares are approximate.", "A shell's centre is the mean energy of the middle 80% of its filled states, over all its element's atoms, and its marks are the means around their 10% and 90% points. Its count includes its share of the bonds, so a formally empty shell has one too.", "In our tests against measurement (in arXiv:1505.05245 and arXiv:2007.11150), r²SCAN put the d states of Zn and Cd 1.6 to 3.2 eV too high.", "Energies are from the Fermi level, and states are counted down to −12 eV, or −17 for Sc 3d and Zn 3d. A shell may have gaps between its marks, so its centre is a mean and needn't be a level. Weight in a distant band can pull a mark far out, and the centre too.", "Densities of states are of both spins, and are converged to about 5%, except beside narrow peaks and in dips. Those at the Fermi level are averaged over about 0.1 eV, so beside a steep edge they take in its tail.", "The rest of the states lies in shells that aren't named, such as most elements' outer s, or in no orbital, as between the atoms. Most metals' empty p shells aren't projected on, so their neighbours' counts and shares take in part of that weight.", "The d shell of Sc is wide enough to take in part of the neighbours' states, so its weight in the filled states and at the Fermi level can be too high."], "structure": {"cell": {"a": 3.281, "c": 6.579}, "sites": [["Sc", "2g", 0, 0, 0.2409], ["Cu", "1c", 0.5, 0.5, 0], ["Zn", "1d", 0.5, 0.5, 0.5]], "relaxed_in": "r²SCAN", "starting_structure": "a calculated one from the Alexandria database"}, "values": {"filled_shells": {"Sc 3d": {"electrons_per_atom": 2.0, "centre_eV": -1.77, "lower_mark_eV": -4.3, "upper_mark_eV": -0.3}, "Cu 3d": {"electrons_per_atom": 9.7, "centre_eV": -3.37, "lower_mark_eV": -3.8, "upper_mark_eV": -2.8}, "Zn 3d": {"electrons_per_atom": 9.9, "centre_eV": -7.28, "lower_mark_eV": -7.4, "upper_mark_eV": -7.2}}, "states_at_the_fermi_level_per_eV_per_atom": 0.65, "mean_states_per_eV_per_atom_in_ranges_from_the_fermi_level": {"−1.5 to 0 eV": 0.63, "−0.3 to 0 eV": 0.6, "0 to 0.3 eV": 0.79, "0 to 1.5 eV": 0.85}, "shares_at_the_fermi_level_percent": {"Sc 3d": 66, "Cu 3d": 5, "the rest": 28}, "states_at_the_fermi_level_per_eV_per_atom_of_its_element": {"Sc 3d": 0.86, "Cu 3d": 0.13, "Zn 3d": 0.012}}, "ground_state": {"method": "r²SCAN", "program": "our DFT code", "energy_above_hull_meV_per_atom": 3, "magnetic_order": "none"}, "notes_on_the_results": {"notes": ["Within 1.5 eV of the Fermi level the density of states, per eV and atom and averaged over about 0.1 eV, is highest (1.27) at +0.50 eV. It stays above half of that from −0.03 to +0.72 eV. Within 1.5 eV of the Fermi level it is lowest (0.18) at +0.85 eV."]}, "run_times": {"this_property": ["Our DFT code, r²SCAN single point with density of states (4 atoms, 726 k-points, 4,000-point k-mesh for the density of states): 21 s on 4 vCPUs (AMD EPYC)."]}}